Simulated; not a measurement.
{"formula": "Mg2ZrTiN4", "space_group": "P2/m", "property": "lattice thermal conductivity", "of": {"temperature_K": 300}, "method": {"name": "harmonic phonons by finite displacements in r²SCAN", "program": "Our DFT code for the forces and phonopy 4.13 for the interpolation, with our own scripts for the force constants and sums", "known_error": "In our tests of r²SCAN, 11 of 136 crystals with a measured structure had an imaginary mode, and in 7 crystals whose lowest mode was at 20i to 73i cm⁻¹, VASP's lay within 9 cm⁻¹ of it."}, "caution": "Some of these results are doubtful; see the notes after them.", "structure": {"cell": {"a": 5.369, "b": 3.12, "c": 5.392, "beta": 109.52}, "sites": [["Mg", "1a", 0, 0, 0], ["Mg", "1f", 0, 0.5, 0.5], ["Zr", "1e", 0.5, 0.5, 0], ["Ti", "1g", 0.5, 0, 0.5], ["N", "2m", 0.2637, 0, 0.7444], ["N", "2n", 0.2678, 0.5, 0.2653]], "relaxed_in": "r²SCAN", "starting_structure": "a calculated one from the Alexandria database"}, "values": {"conductivity_W_per_m_K": null}, "ground_state": {"method": "r²SCAN", "program": "our DFT code", "energy_above_hull_meV_per_atom": 39, "magnetic_order": "none"}, "notes_on_the_results": {"notes": ["No conductivity was calculated, since the Boltzmann equation needs every phonon to be real.", "There are imaginary modes at 8 of the 12 wavevectors that were calculated. The lowest calculated mode is 189i cm⁻¹ at Γ. It has 62% of its kinetic energy on Ti and 34% on N, and moves the atoms mostly along b. So the crystal would distort at 0 K, unless zero-point motion prevents it. Heat can make such a structure stable, which harmonic phonons can't show.", "The remaining notes are on the crystal's structure and ground state.", "At its size, the gap in r²SCAN is typically 20 to 40% too narrow, by our tests, and can be under half the real one."]}, "run_times": {"this_property": ["Our DFT code, r²SCAN single point (8 atoms, 640 k-points): 20 s on 4 vCPUs (AMD EPYC).", "Our DFT code, r²SCAN single point, 102 runs: from 9 s (8 atoms, 640 k-points) to 53 s (32 atoms, 160 k-points) on 16 vCPUs (AMD EPYC), summing to 37 min.", "Our DFT code, r²SCAN DFPT permittivity and Born charges with their ground state (8 atoms, 250 k-points, further k-points of its own for the field's response): 29 s on 16 vCPUs (AMD EPYC).", "phonopy, phonon spectrum and thermal properties from given force constants (8 atoms): 4 s on 4 vCPUs (Intel Xeon).", "phonopy, phonon density of states from given force constants (8 atoms): 3 s on 4 vCPUs (Intel Xeon).", "Together these used 10 vCPU-hours."]}}